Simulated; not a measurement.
{"fragment": "Si", "formula": "Si", "covered_by": "PF3*, 3 in the cell, or 2.9 a nm²", "face": "δ-Ni₂Si(100)", "about": "Part of a network of reactions for the thermal atomic layer deposition of Ni2Si on itself. The slab was cut from the crystal at rev-vdW-DF2's lattice (a = 5.016, b = 3.715, c = 7.040 Å), and is 6.9 Å thick, with its lowest 44% of atoms held and Ni outermost. In rev-vdW-DF2 it had the lowest surface energy, by only 1 to 3%, of 57 endings of 9 low-index faces that aren't polar, each in its smallest cell, at chemical potentials midway between those of the film's equilibria with its two neighbouring solids. In rev-vdW-DF2's tests of this slab with Cl, CO and an adatom, a finer k-mesh than the energies' moved an energy of adsorption by up to 0.007 eV (0.5%), a wider cell (where the site was the same) by 0.009 eV (0.7%), and more held layers by 0.07 eV (5.0%), where the percentages are of those energies' mean size. The film is taken to be this form of the crystal, though it may grow in another, or be amorphous.", "method": "Plane-wave PAW DFT in our DFT code. rev-vdW-DF2 made the structures and vibrations, from starts that learned potentials proposed, and r²SCAN+rVV10, optB88-vdW and RPBE are single points on those structures. optB88-vdW is close kin to rev-vdW-DF2, so their agreement shows little. RPBE has no dispersion, so it binds large fragments too weakly, to the slab and to each other. A star marks what is adsorbed. Energies are electronic, with no zero-point energy unless they say so. PET-MAD ran with D3 dispersion. The slab is Ni48Si24, with its lowest 32 atoms held, in a cell of 1.05 nm² by 22.5 Å, with a dipole correction. Its k-mesh is 2×2 shifted for structures and 3×3 for energies, which are extrapolated from a Gaussian smearing of 0.2 eV. Each energy had a search for lower electronic states. rev-vdW-DF2's also tested for a magnet, and the other methods have spin only where it found one. In a bond or a structure the slab's atoms are marked (s) and the layer's (l), and z is from the slab's highest atom under the layer alone. Atoms count as bonded within 1.22 times the sum of their covalent radii plus 0.1 Å, and hollows of different stacking aren't told apart. Wavenumbers are with the slab held still, so by the reduced mass the stretch of a bond to one of its atoms is too low, by up to about half where that atom is much the lighter. The layer is held still too, so the stretch of a heavy atom's bond to one of its light atoms can be several times too low. The layer's copies are spectators, and whatever the equation names is added to them. Every structure has that same count, which stay whole on the slab but are arranged anew, and its energy is taken against the layer alone, as its own search arranged it, which needn't be the lowest way. What is added can squeeze the spectators into the rest of a small cell, which can cost more than on a wide face at this coverage. Only a metal atom that is added, bare or in a complex, may bond to spectators, and not if one of its ligands is their like. Any other bond to one counts as another species, and so as another step. Whether such a layer would form, or last at a process's temperature, isn't tested here.", "the_layer_alone_in_rev-vdW-DF2": {"copies_by_their_bonds": {"P to 1 Ni": 3}}, "known_errors": ["Against 9 binding energies of H, O and small molecules on Ru, Rh and Ir, derived from measurements, the mean absolute error was 0.33 eV (29% of the mean size) in rev-vdW-DF2, 0.49 (43%) in r²SCAN+rVV10, 0.33 (29%) in optB88-vdW and 0.29 (25%) in RPBE. In rev-vdW-DF2, all of them were too strong. RPBE's error is mostly that of NH₃ and two alkanes, which it binds too weakly or not at all. In rev-vdW-DF2, 7 differences between them of over 0.2 eV (0.61 on average) were 25% off, and 100% had the right sign. So rev-vdW-DF2 missed our pass mark (0.2 eV and 25%, with differences under 50% off and 85% right in sign). Trends between faces are barely tested. No measured case had a halogen, a precursor or a large ligand, or was on Mo or a compound.", "No measured case had B, Si, P, a bare cluster or a C–C scission, and the error in an energy of formation grows with each atom.", "That check is of clean faces. Among spectators only two values were checked, water's binding among O on Ru and CO's barrier to burning among O on Rh (with 0.44 of a layer, against the measured 0.5), and the mean absolute error was 0.18 eV (20% of the mean size) in rev-vdW-DF2, 0.33 (37%) in r²SCAN+rVV10, 0.18 (21%) in optB88-vdW and 0.27 (30%) in RPBE. These are too few for a pass.", "A lower arrangement may exist. A fragment that is no step's reactant has seldom had such a start.", "Of 161 random states and tops on covered faces, a search twice as long from another seed found one lower by over 0.1 eV for 29 (18%), by 1.12 eV at most, and only a higher one for 25. It found one for 1 of the 2 that had none.", "In 14 random cases with no spin in the narrower cells, VASP's r²SCAN+rVV10 gave the saddles' heights over their two ends within 0.008 eV of this program's on average (1.0% of their mean size), and 0.04 eV at worst."], "search": "The learned potential PET-MAD relaxed 64 starts, and then 32 changes to the lowest. Some were set aside, as a spectator broke up (10 starts). Another learned potential relaxed the lowest again. DFT relaxed 5 of the proposed structures.", "reaction": "SiH4(g) → Si* + 2 H2(g)", "its_energy_eV": {"covered": {"rev-vdW-DF2": -0.54, "r²SCAN+rVV10": -0.52, "optB88-vdW": -0.37, "RPBE": -0.24, "range": "0.30 eV, 72% of their mean size (0.17 eV without RPBE)", "signs": "agree"}, "clean": {"rev-vdW-DF2": -0.67, "r²SCAN+rVV10": -0.56, "optB88-vdW": -0.53, "RPBE": -0.51}}, "rise_from_the_clean_face_eV": {"rev-vdW-DF2": 0.13, "r²SCAN+rVV10": 0.04, "optB88-vdW": 0.16, "RPBE": 0.28, "range": "0.24 eV, 157% of their mean size (0.12 eV without RPBE)", "signs": "agree"}, "in_rev-vdW-DF2": {"bonded": "Si to 3 Ni and 3 Si", "bonded_on_the_clean_face": "Si to 4 Ni and 1 Si", "bonds_to_the_slab_Å": {"Si1–Ni(s)": [2.34, 2.35, 2.52], "Si1–Si(s)": [2.6, 2.62, 2.63]}, "bader_charge_e": 0.27, "work_function_eV": {"the_layer_alone": 5.45, "with_it": 5.45}, "wavenumbers_cm-1": "129 225 249", "to_the_nearest_spectators_Å": ["Si1–F(l) 3.87", "Si1–P(l) 4.36", "Si1–P(l) 4.51"], "structure_Å": "Si1 0.00 0.00 0.48; Ni(s) 0.06 0.07 -2.03; Si(s) -1.59 -1.68 -0.78; Si(s) 2.31 -0.31 -0.69; Si(s) -0.45 2.29 -0.71; Ni(s) 0.67 -1.95 -0.63; Ni(s) -1.98 0.57 -0.64; F(l) 0.75 2.85 2.99; P(l) -3.68 -1.73 2.05; P(l) 3.95 1.48 2.08"}, "notes_on_the_results": {"doubts": ["Si* on the clean face moves an atom of the slab by 0.76 Å, so it doesn't simply lie on the face as that was cut."]}, "run_times": ["a search for a fragment's layers with the learned potential PET-MAD (120 atoms): 4,139 s on 16 vCPUs (AMD EPYC).", "anneals by molecular dynamics, and relaxations with a learned potential, and not DFT (84 atoms): 119 s on one shared H100.", "relaxations with a learned potential, and not DFT, 2 runs (84 to 85 atoms): 1 to 2 s each on one shared H100.", "rev-vdW-DF2 relaxation of a slab in our DFT code, 9 runs (84 to 85 atoms): 46 to 247 s each on 16 vCPUs (AMD EPYC).", "rev-vdW-DF2 single point on a slab in our DFT code, with a search for lower electronic states, 3 runs (84 to 85 atoms): 38 to 912 s each on 16 vCPUs (AMD EPYC, Intel Xeon).", "a search for a fragment's poses with the learned potential PET-MAD (73 atoms): 103 s on 16 vCPUs (AMD EPYC).", "a search for a fragment's poses among spectators with the learned potential PET-MAD (85 atoms): 382 s on 16 vCPUs (Intel Xeon).", "r²SCAN+rVV10 single point on a slab in our DFT code, with a search for lower electronic states, 2 runs (84 to 85 atoms): 178 to 206 s each on 16 vCPUs (AMD EPYC, Intel Xeon).", "optB88-vdW single point on a slab in our DFT code, with a search for lower electronic states, 2 runs (84 to 85 atoms): 66 to 135 s each on 16 vCPUs (AMD EPYC, Intel Xeon).", "RPBE single point on a slab in our DFT code, with a search for lower electronic states, 2 runs (84 to 85 atoms): 46 to 113 s each on 16 vCPUs (AMD EPYC, Intel Xeon).", "rev-vdW-DF2 force constants of an adsorbate by finite differences in our DFT code (85 atoms): 71 s on 16 vCPUs (AMD EPYC)."]}